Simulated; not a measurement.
{"formula": "WO3", "space_group": "P2_1/c", "property": "a dopant's or impurity's charge states, levels and formation energy", "of": {"defect": "Ni on W's site"}, "series": ["Guests on W's site in WO3 (P2_1/c)", "Ni on W's site in different crystals"], "results": {"r²SCAN": {"method": {"name": "r²SCAN supercell at one k-point, searched from several starting structures in PBEsol, corrected for its size, and set against HSE06's band edges, with the energies of the states that are stable or nearly so from a larger supercell of 160 atoms", "program": "VASP 6.6.1 for the supercells and the alignment of the band edges, and our DFT code for the host's permittivities, gap in HSE06 and competing phases, with our own scripts for the search, the relaxations and the size correction", "known_error": "As it's run here, against 45 measured levels of 3d metals on a site (19 in Si or Ge), this method was 0.21 eV off on average, or 17% of the gap (101% at worst), and mostly too high, where guessing mid-gap is 24% off. Any that it didn't find in the gap (8) count as at its edge. That missed our pass mark, since it often mistook the change from one guest to another. As it's run here, 30 levels of 3d metals were 0.19 eV from measured ones on average, or 22% of their mean depth, and mostly too high. Any that it didn't find in the gap (1) count as at its edge. The tests of the method as it's run here weren't blind: the calculation, and our rules for which values count, were refined after results on those cases had been seen, though nothing was fitted to them. With earlier builds and no larger supercell, a blind test passed our mark on 28 levels of Ti to Cu, nearly all in tetrahedral semiconductors, whose depths were 0.18 eV from measured ones on average (21% of the mean depth), though both in gaps of over 3.5 eV were 0.8 eV too high. Formation energies were checked only for 8 interstitial 3d metals in Si, and were 0.43 eV (16%) from measured ones on average, and mostly too low.", "formation_energies": "They are VASP's, all raised by 0.24 eV, which is our DFT code's difference from it on single points at a charge of −1, each with its own elements. That is because VASP's PAW files here are lighter. At a charge of −5 the shifted energy still lies about 0.22 eV below our DFT code's."}, "values": {"host_band_gap_in_HSE06_eV": 3.1, "stable_charges": [2, 1, 0, -1, -4, -5], "further_charges_may_be_stable": true, "transition_levels": [{"charges": "+2/+1", "above_valence_band_eV": 1.06, "below_conduction_band_eV": 2.04}, {"charges": "+1/0", "above_valence_band_eV": 1.24, "below_conduction_band_eV": 1.87}, {"charges": "0/-1", "above_valence_band_eV": 1.44, "below_conduction_band_eV": 1.66}, {"charges": "-1/-4", "above_valence_band_eV": 1.66, "below_conduction_band_eV": 1.44}, {"charges": "-4/-5", "above_valence_band_eV": 2.87, "below_conduction_band_eV": 0.23}], "formation_energy_with_fermi_level_at_valence_band_top_eV": {"+2": 3.08, "+1": 4.15, "0": 5.39, "-1": 6.83, "-2": 8.56, "-3": 10.16, "-4": 11.82, "-5": 14.69}, "formation_energy_with_fermi_level_in_mid_gap_eV": 5.28, "growth_for_these_energies": {"favours_the_defect": "most", "chemical_potentials_from_elements_at_0_K_eV": {"Ni": -1.67, "W": -5.96}, "in_equilibrium_with": ["O₂ gas at 1000 K and 1 bar", "solid NiWO₄ from the Materials Project"]}, "unpaired_electrons": {"+2": 2, "+1": 1, "0": null, "-1": null, "-4": 2, "-5": null}, "capture_of_a_carrier": {"charge_before": -4, "captures": "hole", "zero_phonon_line_eV": 1.66, "relaxation_energy_eV": 0.57, "mean_phonon_energy_meV": null, "huang_rhys_factor": null, "classical_barrier_to_nonradiative_capture_eV": 0.53, "emission_peak_if_radiative_eV": 1.09, "emission_width_at_300_K_eV": null}}, "bader_charges": {"method": "Bader's partition of r²SCAN's density in our DFT code, on VASP's structures and spins, in units of e. They are usually much smaller than formal charges.", "by_the_cell's_charge": {"+2": {"guest": 1.57, "atom_that_it_replaces": 3.18, "nearest_neighbours": [{"element": "O", "count": 5, "mean_charge": -0.72, "in_the_perfect_crystal": -1.05}]}, "+1": {"guest": 1.63, "atom_that_it_replaces": 3.18, "nearest_neighbours": [{"element": "O", "count": 6, "mean_charge": -0.67, "in_the_perfect_crystal": -1.06}]}, "0": {"guest": 1.58, "atom_that_it_replaces": 3.18, "nearest_neighbours": [{"element": "O", "count": 6, "in_the_perfect_crystal": -1.06}]}, "−1": {"guest": 1.49, "atom_that_it_replaces": 3.18, "nearest_neighbours": [{"element": "O", "count": 6, "mean_charge": -0.79, "in_the_perfect_crystal": -1.06}]}, "−4": {"guest": 1.48, "atom_that_it_replaces": 3.18, "nearest_neighbours": [{"element": "O", "count": 6, "mean_charge": -1.01, "in_the_perfect_crystal": -1.06}]}, "−5": {"guest": 1.47, "atom_that_it_replaces": 3.18, "nearest_neighbours": [{"element": "O", "count": 6, "mean_charge": -1.02, "in_the_perfect_crystal": -1.06}]}}}, "second_code": {"method": "Our DFT code repeated the stable states in r²SCAN as single points on VASP's structures and spins, with its own PAW files and its own energies of the elements. It then searched each for a lower electronic state, with the spin free and the atoms held. The structures, the band edges, any change in a larger supercell and any hydrogen-like estimate are taken from the first calculation, so those aren't checked.", "levels_above_valence_band": {"(+2/+1)": {"VASP_eV": 1.06, "dft_eV": 1.03, "difference_as_percent_of_the_gap": -1.1}, "(+1/0)": {"VASP_eV": 1.24, "dft_eV": 1.33, "difference_as_percent_of_the_gap": 3.0}, "(0/−1)": {"VASP_eV": 1.44, "dft_eV": 1.55, "difference_as_percent_of_the_gap": 3.3}, "(−1/−4)": {"VASP_eV": 1.66, "dft_eV": 1.71, "difference_as_percent_of_the_gap": 1.5}, "(−4/−5)": {"VASP_eV": 2.87, "dft_eV": 2.95, "difference_as_percent_of_the_gap": 2.6}}, "formation_energy_from_the_elements_in_mid_gap": {"VASP_eV": 9.33, "dft_eV": 9.57, "difference_as_percent": 2.5}, "search_by_charge": {"+2": "It found no state more than 0.05 eV lower.", "+1": "It found no state more than 0.05 eV lower.", "0": "It found no state more than 0.05 eV lower.", "−1": "It found no state more than 0.05 eV lower.", "−4": "It found no state more than 0.05 eV lower.", "−5": "It found no state more than 0.05 eV lower."}}}, "HSE06": {"method": {"name": "HSE06 supercell at one k-point, with the atoms relaxed from where r²SCAN left them after a search in PBEsol, and also from where the other hybrid did, and corrected for its size, with r²SCAN's changes of energy in a larger supercell of 160 atoms", "program": "Our DFT code, after the semilocal runs in VASP 6.6.1, with our own scripts for the search, the relaxations and the size correction", "known_error": "As it's run here, against 45 measured levels of 3d metals on a site (19 in Si or Ge), this method was 0.18 eV off on average, or 16% of the gap (101% at worst), where guessing mid-gap is 24% off. Any that it didn't find in the gap (7) count as at its edge. That missed our pass mark, since it often mistook the change from one guest to another. As it's run here, 30 levels of 3d metals were 0.18 eV from measured ones on average, or 21% of their mean depth. Any that it didn't find in the gap (5) count as at its edge. The tests of the method as it's run here weren't blind: the calculation, and our rules for which values count, were refined after results on those cases had been seen, though nothing was fitted to them."}, "values": {"host_band_gap_eV": 3.17, "stable_charges": [2, 0, -1, -4, -5], "further_charges_may_be_stable": true, "transition_levels": [{"charges": "+2/0", "above_valence_band_eV": 0.94, "below_conduction_band_eV": 2.23}, {"charges": "0/-1", "above_valence_band_eV": 1.66, "below_conduction_band_eV": 1.51}, {"charges": "-1/-4", "above_valence_band_eV": 1.73, "below_conduction_band_eV": 1.44}, {"charges": "-4/-5", "above_valence_band_eV": 3.05, "below_conduction_band_eV": 0.12}], "capture_of_a_carrier": {"charge_before": -1, "captures": "hole", "zero_phonon_line_eV": 1.66, "relaxation_energy_eV": 1.22, "mean_phonon_energy_meV": 81, "huang_rhys_factor": null, "classical_barrier_to_nonradiative_capture_eV": 0.04, "emission_peak_if_radiative_eV": null, "emission_width_at_300_K_eV": null}}}, "DD-RSH-CAM": {"method": {"name": "DD-RSH-CAM supercell at one k-point, with the atoms relaxed from where r²SCAN left them after a search in PBEsol, and also from where the other hybrid did, and corrected for its size, with r²SCAN's changes of energy in a larger supercell of 160 atoms", "program": "Our DFT code, after the semilocal runs in VASP 6.6.1, with our own scripts for the search, the relaxations and the size correction", "known_error": "As it's run here, against 42 measured levels of 3d metals on a site (19 in Si or Ge), this method was 0.23 eV off on average, or 19% of the gap (89% at worst), where guessing mid-gap is 24% off. Any that it didn't find in the gap (7) count as at its edge. That missed our pass mark, since it often mistook the change from one guest to another. It gave no value for 3 more. As it's run here, 27 levels of 3d metals were 0.44 eV from measured ones on average, or 51% of their mean depth. We count that as a miss. Any that it didn't find in the gap (7) count as at its edge. It gave no value for 3 more, which may be the harder ones. The tests of the method as it's run here weren't blind: the calculation, and our rules for which values count, were refined after results on those cases had been seen, though nothing was fitted to them."}, "values": {"host_band_gap_eV": 3.86, "stable_charges": [1, 0, -1, -4, -5], "further_charges_may_be_stable": true, "transition_levels": [{"charges": "+1/0", "above_valence_band_eV": 1.51, "below_conduction_band_eV": 2.35}, {"charges": "0/-1", "above_valence_band_eV": 2.32, "below_conduction_band_eV": 1.54}, {"charges": "-1/-4", "above_valence_band_eV": 2.39, "below_conduction_band_eV": 1.47}, {"charges": "-4/-5", "above_valence_band_eV": 3.4, "below_conduction_band_eV": 0.46}]}}}, "formation_energy_from_the_elements_in_mid_gap": {"about": "The guest comes from its element at 0 K, and any atom that it replaces returns to its own, so no compound limits their chemical potentials. The Fermi level is in the middle of HSE06's gap, and each method has its own lowest charge there. The elements have r²SCAN's structures and magnetic orders in each method, but for weak moments and moves worth under 0.05 eV, and any change that r²SCAN found in a larger supercell is added in each. Unless it's noted otherwise, the r²SCAN and rev-vdW-DF2 values are VASP's, shifted by our DFT code's difference from it on single points in r²SCAN. The HSE06 value comes from the same code and supercells as its levels, with no dispersion forces. The rev-vdW-DF2 value comes from single points in VASP on r²SCAN's structures and spins, at each charge within 0.5 eV of the lowest in r²SCAN. HSE06's and rev-vdW-DF2's formation energies haven't been checked against measurements. The charge in mid-gap is −1 in r²SCAN, 0 in HSE06, −1 in rev-vdW-DF2. HSE06's value rests on elemental Ni and W, and a hybrid is poorly suited to a magnetic metal. The shift of VASP's values is 0.24 eV upwards.", "r²SCAN": {"program": "VASP, shifted towards our DFT code", "charge": -1, "energy_eV": 9.57}, "HSE06": {"program": "our DFT code", "charge": 0, "energy_eV": 8.44, "by_charge_with_fermi_level_at_valence_band_top_eV": {"+2": 6.57, "0": 8.44, "−1": 10.1, "−4": 15.28, "−5": 18.32}}, "rev-vdW-DF2": {"program": "VASP, shifted towards our DFT code", "charge": -1, "energy_eV": 9.59}, "agreement": {"on_the_sign": "they agree", "spread_eV": 1.15, "spread_as_percent_of_the_mean_size": 13}}, "explaining_quantities": {"about": "These are for the first supercell, and the charges that came out stable, except those whose energy is only an estimate. Each functional relaxes from the last one's structure, and stops once it's predicted to gain under 8 meV more (16 in r²SCAN, after its first step), so distances may be a few hundredths of an Å off its own minimum, or still the last one's. One k-point can split bonds that should be equal, by as much as 6% for a soft centre in a narrow gap, and so a splitting of that size doesn't show a real distortion. A guest's move off its site may be false too. Orbitals are Kohn–Sham ones at the supercell's one k-point, which misses the band edges, and count from that functional's own valence-band top with no correction for the cell's charge, so they aren't transition levels. The nearest atoms needn't all be bonded.", "host_band_edges_on_r²SCAN's_structure_with_the_mean_potentials_aligned": {"r²SCAN": {"valence_band_top_eV": 0.0, "conduction_band_bottom_eV": 2.1}, "HSE06": {"valence_band_top_eV": -0.67, "conduction_band_bottom_eV": 2.43}}, "host_static_permittivity_in_r²SCAN_principal_values": [10.3, 37.6, 60.6], "r²SCAN": {"moments_and_shares": "within VASP's atomic spheres", "nearest_atoms_of_the_replaced_atom_Å": {"O": [1.76, 1.81, 1.82, 1.99, 2.02, 2.18]}, "by_charge": {"+2": {"nearest_atoms_Å": {"O": [1.77, 1.78, 1.87, 1.88, 1.9, 2.38]}, "guest_off_its_site_Å": 0.6, "largest_move_of_a_host_atom_Å": 3.08, "the_cell's_moment_μB": 2, "moment_on_the_guest_μB": 0.9, "highest_filled_orbital": {"eV": 0.07, "percent_on_the_guest": 0}, "lowest_empty_orbital": {"eV": 0.69, "percent_on_the_guest": 50}}, "+1": {"nearest_atoms_Å": {"O": [1.76, 1.8, 1.86, 1.87, 1.89, 1.91]}, "guest_off_its_site_Å": 0.53, "largest_move_of_a_host_atom_Å": 0.99, "the_cell's_moment_μB": 1, "moment_on_the_guest_μB": -0.14, "highest_filled_orbital": {"eV": -0.02, "percent_on_the_guest": 0}, "lowest_empty_orbital": {"eV": 0.88, "percent_on_the_guest": 50}}, "0": {"is_settled": false, "nearest_atoms_Å": {"O": [1.79, 1.86, 1.94, 1.99, 2.02, 2.15]}, "guest_off_its_site_Å": 0.57, "largest_move_of_a_host_atom_Å": 1.47, "the_cell's_moment_μB": 4, "moment_on_the_guest_μB": 1.85, "highest_filled_orbital": {"eV": 0.05, "percent_on_the_guest": 15}, "lowest_empty_orbital": {"eV": 1.03, "percent_on_the_guest": 36}}, "-1": {"is_settled": false, "nearest_atoms_Å": {"O": [1.85, 1.87, 1.89, 1.92, 2.01, 2.02]}, "guest_off_its_site_Å": 0.42, "largest_move_of_a_host_atom_Å": 1.12, "the_cell's_moment_μB": 1, "moment_on_the_guest_μB": 1.13, "highest_filled_orbital": {"eV": 0.81, "percent_on_the_guest": 8}, "lowest_empty_orbital": {"eV": 1.98, "percent_on_the_guest": 34}}, "-4": {"nearest_atoms_Å": {"O": [1.94, 1.96, 1.96, 1.98, 1.98, 2.17]}, "guest_off_its_site_Å": 0.11, "largest_move_of_a_host_atom_Å": 0.21, "the_cell's_moment_μB": 2, "moment_on_the_guest_μB": 1.67, "highest_filled_orbital": {"percent_on_the_guest": 73}, "lowest_empty_orbital": {"eV": 2.09, "percent_on_the_guest": 0}}, "-5": {"is_settled": false, "nearest_atoms_Å": {"O": [1.94, 1.96, 1.96, 1.98, 1.98, 2.14]}, "guest_off_its_site_Å": 0.13, "largest_move_of_a_host_atom_Å": 0.23, "the_cell's_moment_μB": 3, "moment_on_the_guest_μB": 1.66, "highest_filled_orbital": {"eV": 1.67, "percent_on_the_guest": 0}, "lowest_empty_orbital": {"eV": 1.96, "percent_on_the_guest": 0}}}}, "HSE06": {"moments_and_shares": "Hirshfeld's and Voronoi's, in our DFT code", "nearest_atoms_of_the_replaced_atom_Å": {"O": [1.74, 1.8, 1.81, 1.98, 2.01]}, "by_charge": {"+2": {"nearest_atoms_Å": {"O": [1.76, 1.77, 1.87, 1.87, 1.9]}, "guest_off_its_site_Å": 0.61, "largest_move_of_a_host_atom_Å": 3.04, "the_cell's_moment_μB": 0, "moment_on_the_guest_μB": 0.85, "highest_filled_orbital": {"eV": 0.1, "percent_on_the_guest": 0}, "lowest_empty_orbital": {"eV": 1.99, "percent_on_the_guest": 50}}, "0": {"nearest_atoms_Å": {"O": [1.84, 1.9, 1.92, 1.97, 2.05]}, "guest_off_its_site_Å": 0.51, "largest_move_of_a_host_atom_Å": 2.03, "the_cell's_moment_μB": 0, "moment_on_the_guest_μB": 1.65, "highest_filled_orbital": {"eV": 0.08, "percent_on_the_guest": 1}, "lowest_empty_orbital": {"eV": 2.83, "percent_on_the_guest": 4}}, "-1": {"nearest_atoms_Å": {"O": [1.9, 1.91, 1.97, 1.99, 2.01, 2.23]}, "guest_off_its_site_Å": 0.48, "largest_move_of_a_host_atom_Å": 1.68, "the_cell's_moment_μB": 1, "moment_on_the_guest_μB": 1.69, "highest_filled_orbital": {"eV": 0.78, "percent_on_the_guest": 11}, "lowest_empty_orbital": {"eV": 3.44, "percent_on_the_guest": 0}}, "-4": {"nearest_atoms_Å": {"O": [1.96, 1.97, 1.98, 1.98, 2.0, 2.19]}, "guest_off_its_site_Å": 0.11, "largest_move_of_a_host_atom_Å": 0.21, "the_cell's_moment_μB": 2, "moment_on_the_guest_μB": 1.74, "highest_filled_orbital": {"eV": 0.26, "percent_on_the_guest": 29}, "lowest_empty_orbital": {"eV": 3.12, "percent_on_the_guest": 0}}, "-5": {"nearest_atoms_Å": {"O": [1.97, 1.97, 1.98, 1.98, 1.99, 2.16]}, "guest_off_its_site_Å": 0.12, "largest_move_of_a_host_atom_Å": 0.22, "the_cell's_moment_μB": 3, "moment_on_the_guest_μB": 1.73, "highest_filled_orbital": {"eV": 2.22, "percent_on_the_guest": 0}, "lowest_empty_orbital": {"eV": 2.95, "percent_on_the_guest": 0}}}}, "DD-RSH-CAM": {"moments_and_shares": "Hirshfeld's and Voronoi's, in our DFT code", "nearest_atoms_of_the_replaced_atom_Å": {"O": [1.73, 1.79, 1.8, 1.97, 1.99]}, "by_charge": {"+2": {"is_settled": false, "nearest_atoms_Å": {"O": [1.75, 1.77, 1.84, 1.88, 1.93]}, "guest_off_its_site_Å": 0.62, "largest_move_of_a_host_atom_Å": 3.01, "the_cell's_moment_μB": 0, "moment_on_the_guest_μB": -1.01, "highest_filled_orbital": {"eV": 0.08, "percent_on_the_guest": 0}, "lowest_empty_orbital": {"eV": 2.99, "percent_on_the_guest": 55}}, "+1": {"nearest_atoms_Å": {"O": [1.84, 1.87, 1.95, 1.96, 2.21]}, "guest_off_its_site_Å": 0.66, "largest_move_of_a_host_atom_Å": 1.24, "the_cell's_moment_μB": 1, "moment_on_the_guest_μB": 1.83, "highest_filled_orbital": {"eV": 0.04, "percent_on_the_guest": 0}, "lowest_empty_orbital": {"eV": 3.94, "percent_on_the_guest": 3}}, "0": {"nearest_atoms_Å": {"O": [1.85, 1.91, 1.94, 1.98, 2.11]}, "guest_off_its_site_Å": 0.51, "largest_move_of_a_host_atom_Å": 2.09, "the_cell's_moment_μB": 0, "moment_on_the_guest_μB": 1.81, "highest_filled_orbital": {"eV": -0.05, "percent_on_the_guest": 0}, "lowest_empty_orbital": {"eV": 4.09, "percent_on_the_guest": 2}}, "-1": {"nearest_atoms_Å": {"O": [1.9, 1.93, 1.98, 1.98, 2.02, 2.27]}, "guest_off_its_site_Å": 0.45, "largest_move_of_a_host_atom_Å": 1.71, "the_cell's_moment_μB": 1, "moment_on_the_guest_μB": 1.82, "highest_filled_orbital": {"eV": 0.43, "percent_on_the_guest": 5}, "lowest_empty_orbital": {"eV": 4.16, "percent_on_the_guest": 0}}, "-4": {"nearest_atoms_Å": {"O": [1.98, 1.98, 1.98, 1.98, 2.0, 2.2]}, "guest_off_its_site_Å": 0.11, "largest_move_of_a_host_atom_Å": 0.23, "the_cell's_moment_μB": 2, "moment_on_the_guest_μB": 1.83, "highest_filled_orbital": {"eV": 0.07, "percent_on_the_guest": 0}, "lowest_empty_orbital": {"eV": 3.86, "percent_on_the_guest": 0}}, "-5": {"nearest_atoms_Å": {"O": [1.97, 1.98, 1.98, 1.99, 2.0, 2.17]}, "guest_off_its_site_Å": 0.13, "largest_move_of_a_host_atom_Å": 0.22, "the_cell's_moment_μB": 3, "moment_on_the_guest_μB": 1.83, "highest_filled_orbital": {"eV": 2.35, "percent_on_the_guest": 0}, "lowest_empty_orbital": {"eV": 3.63, "percent_on_the_guest": 0}}}}}, "structure": {"host": {"relaxed_in": "r²SCAN", "relaxed_by": "our DFT code", "cell": {"a": 5.285, "b": 5.195, "c": 7.74, "beta": 91.36}, "sites": [["W", "4e", 0.2458, 0.2352, 0.2141], ["O", "4e", 0.0393, 0.5369, 0.2825], ["O", "4e", 0.2482, 0.1853, 0.494], ["O", "4e", 0.469, 0.5314, 0.7175]], "starting_structure": "a calculated one from the Materials Project"}, "defect_in_r²SCAN": {"supercell_vectors_Å": [[0.0, -10.39, 0.0], [10.571, 0.0, 0.012], [5.093, -5.195, 7.743]], "the_16_nearest_atoms_from_the_guest_by_charge_Å": {"+2": [["O", 1.53, 0.89, 0.0], ["O", 0.07, -0.6, 1.67], ["O", -1.1, 1.5, 0.24], ["O", -1.54, -0.99, -0.44], ["O", -0.31, 0.06, -1.87], ["O", -1.51, -0.57, -1.75], ["W", 0.06, -0.19, 3.43], ["W", 2.47, 2.43, -0.03], ["W", -2.57, 2.45, 0.04], ["O", 1.01, 1.34, 3.36], ["O", -1.62, 0.94, 3.35], ["O", -1.14, -3.68, -0.14], ["O", -2.38, 2.16, -2.12], ["O", 1.11, 3.66, -0.48], ["O", 3.68, -1.22, -0.43], ["O", -3.78, 0.98, -0.14]], "+1": [["O", -1.04, 1.37, 0.34], ["O", 0.21, -0.59, 1.68], ["O", -1.45, -1.13, -0.27], ["O", 1.49, 1.12, 0.11], ["O", 0.36, -0.1, -1.85], ["O", 0.93, -1.1, -1.26], ["W", 0.21, -0.17, 3.44], ["W", -2.46, 2.45, 0.06], ["W", -2.53, -2.58, 0.04], ["W", 2.69, 2.5, 0.06], ["O", -2.24, 2.08, -2.07], ["O", -1.45, 0.94, 3.35], ["O", -3.71, 1.01, -0.06], ["O", 1.19, 1.36, 3.41], ["O", 3.74, -1.21, -0.4], ["O", -1.09, -3.8, 0.04]], "0, not settled": [["O", -0.95, 1.51, 0.0], ["O", 0.19, -0.63, 1.74], ["O", -1.5, -1.16, -0.39], ["O", 1.11, -0.64, -1.52], ["O", 1.66, 1.13, 0.19], ["O", 1.14, -1.66, -0.74], ["W", 0.25, -0.15, 3.43], ["W", -2.51, 2.4, -0.01], ["W", -2.5, -2.58, 0.02], ["W", 2.74, 2.52, 0.07], ["O", -1.44, 0.93, 3.32], ["O", -3.65, 0.97, -0.03], ["O", 1.23, 1.37, 3.32], ["O", -2.35, 2.06, -2.17], ["O", -1.0, -3.78, -0.02], ["O", 1.3, 3.72, -0.43]], "-1, not settled": [["O", 0.78, -0.27, -1.66], ["O", -0.08, -0.4, 1.82], ["O", -1.09, 1.54, 0.07], ["O", 0.9, -1.44, -0.89], ["O", -1.68, -1.07, -0.3], ["O", 1.55, 1.25, 0.32], ["W", 0.01, 0.02, 3.52], ["W", -2.56, 2.51, 0.08], ["W", -2.72, -2.42, 0.14], ["W", 2.56, 2.68, 0.19], ["W", 2.7, -2.57, 0.07], ["O", 3.61, -0.95, -0.39], ["O", 2.52, -2.2, 1.8], ["O", -1.26, -3.68, 0.09], ["O", 1.02, 1.54, 3.43], ["O", -3.79, 1.11, 0.04]], "-4": [["O", 1.15, -1.57, -0.07], ["O", 1.56, 1.12, 0.35], ["O", -1.61, -1.13, -0.06], ["O", -1.15, 1.56, 0.38], ["O", 0.0, 0.29, -1.96], ["O", -0.03, -0.3, 2.15], ["W", 2.54, -2.55, 0.44], ["W", -2.53, -2.56, 0.43], ["W", 2.65, 2.51, 0.45], ["W", -2.61, 2.56, 0.44], ["W", 0.02, 0.14, -3.76], ["W", -0.15, 0.07, 3.85], ["O", 1.12, 3.7, -0.11], ["O", -2.6, 2.3, -1.74], ["O", -1.09, -3.71, 0.47], ["O", 3.75, -1.05, -0.04]], "-5, not settled": [["O", 1.14, -1.57, -0.08], ["O", 1.57, 1.12, 0.35], ["O", -1.61, -1.12, -0.07], ["O", -1.15, 1.56, 0.37], ["O", 0.02, 0.28, -1.96], ["O", -0.03, -0.31, 2.12], ["W", 2.53, -2.55, 0.43], ["W", -2.53, -2.56, 0.42], ["W", 2.65, 2.51, 0.44], ["W", -2.61, 2.55, 0.43], ["W", 0.04, 0.04, -3.74], ["W", -0.14, -0.01, 3.83], ["O", 1.12, 3.69, -0.12], ["O", -2.62, 2.28, -1.73], ["O", 3.75, -1.06, -0.05], ["O", -1.08, -3.71, 0.47]]}}}, "notes": {"on all the methods": ["Charges from +2 to −5 were calculated, in a supercell of 64 atoms whose images lie 10.4 Å apart. There, at one mean-value k-point, away from Γ, VASP relaxed 193 defect structures with PBEsol, and then, with r²SCAN, the best at each charge that the defect held. A relaxation stops, often at its first step in the second functional, once it is predicted to gain under 4 meV more in the first or 8 meV in the second (16 after its first step), and that gain is counted. One that runs out of steps may have up to 50 meV left. The size correction (after Kumagai and Oba) uses a static permittivity of 10 to 61 by axis. Of the structures in PBEsol, 88 began from random distortions, at charges of +2, +1, 0, −1, −2, −3, −4 and −5, and 24 of these came to no usable end. Where PBEsol left other forms near the best there, the lowest few were relaxed in r²SCAN too. Last, six in PBEsol began from the best structure of a nearby charge. That stage found no clearly lower state that is counted.", "Only the nearest neighbours are listed, so longer bonds may be left out.", "Every value leaves out spin–orbit coupling, which in r²SCAN narrows the host's gap by 0.05 eV (2%).", "The host was relaxed with its symmetry kept. On a coarser k-mesh that both codes took, VASP's gap with the supercell's PAW files differs from our DFT code's in HSE06 by −0.182 eV (−5.9%), and in DD-RSH-CAM by −0.275 eV (−7.0%). The conduction-band bottom is set by our DFT code's gap, so depths below it from VASP's cells would change by as much against VASP's own.", "DD-RSH-CAM's share of exact exchange comes from the electronic permittivity in r²SCAN, and wasn't made self-consistent. Fitted to the screening in the random-phase approximation on r²SCAN's bands, its inverse range is 1.33 Å⁻¹.", "The search can still miss a lower structure. In 91 settled defects of a random sample, twelve further random starting structures at each charge that they held lowered the least energy at some Fermi level by over 0.1 eV in 11, in r²SCAN's first supercell. The median of those falls was 0.4 eV (17% of the gap), and the largest 1.9 eV. Counting unstable charges too, 27 of 424 states fell by over 0.1 eV. This record's values include no such further random structures.", "To scale any error here, 0.1 eV is 3.2% of this crystal's gap in HSE06. The tests and other runs of ours that the methods' notes cite mostly used earlier builds of the programs."], "on r²SCAN": ["Aligned by the mean electrostatic potential, HSE06's valence-band top lies 0.67 eV below r²SCAN's, and its conduction-band bottom 0.33 eV above r²SCAN's, whose gap is 2.10 eV with the supercell's settings. Unless it is said below, a deep level stays put while those edges move, so its depth changes by that edge's shift.", "With r²SCAN, VASP also relaxed the states that are stable or nearly so in a larger supercell, of 160 atoms whose images lie 13.9 Å apart, and corrected them likewise. That changed their energies by +0.20 eV at +2, +0.10 eV at +1, −0.06 eV at 0, −0.12 eV at −1, −0.23 eV at −2, +0.01 eV at −3, −0.14 eV at −4 and +0.28 eV at −5. The results include those changes, while the structures and the relaxation that follows a capture are the first cell's. Any other charge takes the change of the nearest one that was repeated. Counting from the valence-band top, the first cell alone gave (+2/+1) at 1.17 eV; (+1/0) at 1.40 eV; (0/−1) at 1.51 eV; (−1/−3) at 1.60 eV; (−3/−4) at 1.81 eV; (−4/−5) at 2.45 eV. A still larger cell might move (+2/+1), (+1/0), (−4/−5) and the formation energy by up to as much again, either way.", "The level (−1/−4) takes more than one electron at once, but there the charge −2 lies 0.07 eV higher and −3 lies 0.01 eV higher, so near that a negative U isn't shown.", "At a charge of −4, with two unpaired electrons and 82% of the atoms' spin on one Ni, it has 6 O at 1.94 to 2.17 Å, where W had 6 O at 1.75 to 2.18 Å. At a charge of −5, with three unpaired electrons and 52% of the atoms' spin on one Ni, it has 6 O at 1.94 to 2.14 Å, where W had 6 O at 1.75 to 2.18 Å. At a charge of −1, with one unpaired electron and 67% of the atoms' spin on one Ni, it has 6 O at 1.85 to 2.02 Å, where W had 5 O at 1.75 to 2.00 Å, and lies 0.4 Å off the site, and one O atom has moved 1.1 Å off its site, and two O have formed a bond of 1.40 Å. At a charge of 0, with four unpaired electrons and 49% of the atoms' spin on one Ni, it has 6 O at 1.79 to 2.15 Å, where W had 5 O at 1.75 to 2.00 Å, and lies 0.6 Å off the site, and one O atom has moved 1.5 Å off its site, and two O have formed a bond of 1.28 Å. At a charge of +1, with one unpaired electron and 78% of the atoms' spin on two O, it has 6 O at 1.76 to 1.91 Å, where W had 5 O at 1.75 to 2.00 Å, and lies 0.5 Å off the site, and one O atom has moved 1.0 Å off its site, and two O have formed a bond of 1.29 Å.", "At a charge of −4 the defect can capture a hole from the valence-band top, which frees 1.66 eV. The atoms then move, by 2.4 amu^½ Å in mass-weighted distance, and give 0.57 eV to phonons, so the emission peaks at 1.09 eV. Of that relaxation, 0.18 eV is the correction for the cell's size, mostly for the ions' polarisation beyond it. The motion and its forces are only those within the cell. The two states' parabolas cross 0.53 eV up, which is the classical barrier to capture without light. Any error in HSE06's gap passes into these energies. This capture is at the level (−3/−4), 1.66 eV above the valence-band top and 1.45 eV below the conduction-band bottom. That isn't among the levels above, since the state at a charge of −3 misses being stable by 0.01 eV where it comes nearest. In that state, with one unpaired electron and 75% of the atoms' spin on one Ni, it has 6 O at 1.85 to 2.16 Å, where W had 6 O at 1.75 to 2.18 Å. With the atoms held, the captured hole's level lies near its band as the supercell's own run has that, which needn't be at the edge from which these energies count. So it may be mixed with that band's states, which would weaken the forces, and the phonons' energy, the Huang–Rhys factor and any emission's width aren't settled. This isn't the light of a transition within Ni's own d or f shells, which wasn't calculated. The hole is taken from its band's edge, though by this method it first traps itself in this crystal, by 0.39 eV, which would lower the zero-phonon line by as much. In our tests of an earlier version of this method in GaN, emission peaks were 0.15 to 0.9 eV too low, or 4 to 26% of its gap.", "Where Ni has a partly filled d or f shell, its levels are less sure, since r²SCAN misplaces such a shell. The spin isn't settled, since in the first supercell, with no unpaired electrons the charge of 0 lies only about 0.12 eV higher than with four; and with three unpaired electrons the charge of −1 lies only about 0.12 eV higher than with one; and with one unpaired electron the charge of −5 lies only about 0.01 eV higher than with three. That near the conduction-band bottom, and at so high a charge, (−4/−5) may not lie in the gap at all, given the error of the correction for the cell's size. At a charge of −5 the correction for the cell's size is 0.0 eV. It takes the charge as a point, and hasn't been tested here at so high a charge, so what rests on that state is less sure than usual. The search stops at a charge of −5, though the defect may have room for more electrons. So a level may be missing, and the formation energy too high where the Fermi level is high.", "O₂ is taken as no richer than at 1000 K and 1 bar, and all else is at 0 K. With the Fermi level less than 0.17 eV below the conduction-band bottom its energy is below zero, so it would form until it had pushed the Fermi level back.", "The level (−4/−5) lies inside r²SCAN's own conduction band, and would leave the gap if it moved with that edge to HSE06's. The charges +1 and 0 are stable by 0.10 eV at most, which is within this method's error, so they may not all be stable. Its structure at a charge of +2 isn't described here, and may differ by bonds that are broken or made. In such a compound of W, HSE06's gap may be too wide as well as too narrow, and the levels' depths err with it. The edges' error also passes into the formation energies of charged states, and of those with a shallow or localised carrier.", "At a charge of +2, some of the holes are in a bond between the host's own O atoms. In r²SCAN the lowest such bond that we found in the perfect crystal, calculated likewise, has its own level (+2/0) 0.55 eV above the valence-band top. To move two of the defect's holes into one far away would cost 1.19 eV at +2. The perfect crystal wasn't tried with several such bonds, which may attract each other, so a level at which a second one forms may still be the host's.", "The chemical potentials rest on energies at 0 K in r²SCAN, by our DFT code, of the elements, the host and any competing phases, each relaxed within its symmetry and searched for lower magnetic states in small cells. Those phases were picked from lists of known and predicted crystals by earlier calculations and learned potentials' estimates, so one may have been missed. Unmeasured cells that seem to be only the host with a little of the guest weren't counted."], "on HSE06": ["Our DFT code then relaxed the perfect cell and 19 of the defect's structures in HSE06, on the same lattice. The perfect cell's atoms moved by up to 0.07 Å, which gained 0.29 eV, and the defect's structures were given the same moves beforehand. The valence-band top and the gap of 3.17 eV are HSE06's by our DFT code for the crystal's own cell, whose atoms were relaxed likewise, but on a k-mesh and with its symmetry kept. That widened the gap by 0.06 eV.", "At each structure's end our DFT code searched for a lower electronic state, with the net spin free. The atoms were held in that search, so it can miss a state that is lower only once they have moved. At a charge of +2 the state that counts is that search's, with opposed moments and no net spin, and lies 0.05 eV below the state with two unpaired electrons from which the search began, which is part of its gain on relaxing.", "At a charge of +1 the defect was also relaxed from the structure and spin that it has in DD-RSH-CAM, which gave the state that counts, whose gain on relaxing is from there. At a charge of 0 the defect was also relaxed from the structure and spin that it has in DD-RSH-CAM, which gave the state that counts, whose gain on relaxing is from there. At a charge of −1 the defect was also relaxed from the structure and spin that it has in DD-RSH-CAM, which gave the state that counts, whose gain on relaxing is from there.", "With r²SCAN, VASP also relaxed the states that are stable or nearly so in a larger supercell, of 160 atoms whose images lie 13.9 Å apart, and corrected them likewise. That changed their energies by +0.20 eV at +2, +0.10 eV at +1, −0.06 eV at 0, −0.12 eV at −1, −0.23 eV at −2, +0.01 eV at −3, −0.14 eV at −4 and +0.28 eV at −5. HSE06 wasn't run in that cell, and its energies at those charges are given the same changes. A still larger cell might move a level by up to as much again, either way. Any other charge takes the change of the nearest one that was repeated.", "As the Fermi level rises through the gap, the defect's charge goes from +2 to 0, then −1, then −4, then −5. (+2/0) lies 0.94 eV above the valence-band top and 2.23 eV below the conduction-band bottom. It takes more than one electron at once, but there the charge +1 lies 0.09 eV higher, so near that a negative U isn't shown. (0/−1) lies 1.66 eV above the valence-band top and 1.51 eV below the conduction-band bottom. (−1/−4) lies 1.73 eV above the valence-band top and 1.44 eV below the conduction-band bottom. It takes more than one electron at once (negative U), and there the charge −2 lies 0.62 eV higher and −3 lies 0.39 eV higher. (−4/−5) lies 3.05 eV above the valence-band top and 0.12 eV below the conduction-band bottom.", "Counting from the valence-band top, the study from r²SCAN's energies, in HSE06's gap of 3.10 eV on r²SCAN's structure, has (+2/+1) at 1.06 eV; (+1/0) at 1.24 eV; (0/−1) at 1.44 eV; (−1/−4) at 1.66 eV; (−4/−5) at 2.87 eV.", "At a charge of −4, with two unpaired electrons and 86% of the atoms' spin on one Ni, it has 6 O at 1.96 to 2.19 Å, where W had 6 O at 1.74 to 2.18 Å. At a charge of −5, with three unpaired electrons and 56% of the atoms' spin on one Ni, it has 6 O at 1.97 to 2.16 Å, where W had 6 O at 1.74 to 2.18 Å. At a charge of −1, with one unpaired electron and 61% of the atoms' spin on one Ni, it has 6 O at 1.90 to 2.23 Å, where W had 5 O at 1.74 to 1.99 Å, and lies 0.5 Å off the site, and one O atom has moved 1.7 Å off its site, and two O have formed a bond of 1.31 Å. At a charge of 0, it has 5 O at 1.84 to 2.05 Å, where W had 5 O at 1.74 to 1.99 Å (of which 1 O is now 2.69 Å away), and lies 0.5 Å off the site, and one O atom has moved 2.0 Å off its site, and two O have formed a bond of 1.19 Å. At a charge of +2, it has 5 O at 1.76 to 1.90 Å, where W had 5 O at 1.74 to 1.99 Å (of which 1 O is now 2.34 Å away), and lies 0.6 Å off the site, and one O atom has moved 3.0 Å off its site, and two O have formed a bond of 1.31 Å.", "The defect's own relaxation in HSE06 gained 0.16 eV at +2, 0.23 eV at +1, 0.33 eV at 0, 0.12 eV at −1, 0.04 eV at −2, 0.10 eV at −3, 0.07 eV at −4 and 0.08 eV at −5.", "At a charge of −1 the defect can capture a hole from the valence-band top, which frees 1.66 eV. The atoms then move, by 7.7 amu^½ Å in mass-weighted distance, and give 1.22 eV to phonons, so the emission peaks at 0.44 eV. Of that relaxation, 0.31 eV is the correction for the cell's size, mostly for the ions' polarisation beyond it. The motion and its forces are only those within the cell. By the forces that set off that motion, the phonons' mean energy is 81 meV. That makes the band 0.74 eV wide at half its height in the cold, and 0.77 eV at 300 K. The two states' parabolas cross 0.04 eV up, which is the classical barrier to capture without light. Any error in HSE06's gap passes into these energies. Stiff modes rule the phonons' mean energy, and far softer ones the atoms' motion, so that Huang–Rhys factor can't be trusted. This isn't the light of a transition within Ni's own d or f shells, which wasn't calculated. By these energies so much of what the capture frees goes to phonons that it would hardly give light, so its peak and width are only for information. This hybrid's light, as it's calculated here, wasn't checked against measurement.", "Where Ni has a partly filled d or f shell, its levels are less sure, since its starting structures and spins come from semilocal functionals, and a hybrid too can misplace such a shell. That near the conduction-band bottom, and at so high a charge, (−4/−5) may not lie in the gap at all, given the error of the correction for the cell's size. At a charge of −5 the correction for the cell's size is −0.1 eV. It takes the charge as a point, and hasn't been tested here at so high a charge, so what rests on that state is less sure than usual. The search stops at a charge of −5, though the defect may have room for more electrons. So a level may be missing where the Fermi level is high.", "In such a compound of W, HSE06's gap may be too wide as well as too narrow, and the levels' depths err with it.", "The search can miss holes that are trapped on separate anions, and the hybrid was given a further start for them only where its notes say so, on one choice of atoms. So a state with several holes may lie lower than any here, by some tenths of an eV or more, which would move or add levels on the valence band's side.", "At a charge of +2, some of the holes are in a bond between the host's own O atoms. In HSE06 the lowest such bond that we found in the perfect crystal, calculated likewise, has its own level (+2/0) 0.67 eV above the valence-band top. To move two of the defect's holes into one far away would cost 0.54 eV at +2. The perfect crystal wasn't tried with several such bonds, which may attract each other, so a level at which a second one forms may still be the host's."], "on DD-RSH-CAM": ["Our DFT code then relaxed the perfect cell and 19 of the defect's structures in DD-RSH-CAM, on the same lattice. The perfect cell's atoms moved by up to 0.17 Å, which gained 1.23 eV, and the defect's structures were given the same moves beforehand. The valence-band top and the gap of 3.86 eV are DD-RSH-CAM's by our DFT code for the crystal's own cell, whose atoms were relaxed likewise, but on a k-mesh and with its symmetry kept. That narrowed the gap by 0.04 eV. DD-RSH-CAM's share of exact exchange falls from 100% at short range to 19% at long range, which is the inverse of the crystal's electronic permittivity, and is half way between at 0.4 Å. Where a band edge is made of d levels whose shell isn't full, DD-RSH-CAM's gap can be far too wide: by 1 to 3 eV in the monoxides from MnO to NiO (Liu et al., 2020, J. Phys.: Condens. Matter 32, 015502). In our tests it is 0.7 eV too wide in TiO₂, whose shell is empty, and in LiCoO₂, whose cobalt has no moment, it is 6.5 eV where HSE06 gives 4.2.", "At a charge of +2, some of the holes are in a bond between the host's own O atoms. In DD-RSH-CAM the lowest such bond that we found in the perfect crystal, calculated likewise, has its own level (+2/0) 1.24 eV above the valence-band top. The defect's state in DD-RSH-CAM lies 0.77 eV higher than it would with such holes in such bonds far away, so they are taken as the host's, and that method counts no charge from +2 up. Whether a charge more positive than +1 is stable isn't known.", "At each structure's end our DFT code searched for a lower electronic state, with the net spin free. The atoms were held in that search, so it can miss a state that is lower only once they have moved. At a charge of +2 the state that counts is that search's, with opposed moments and no net spin, and lies 0.05 eV below the state with two unpaired electrons from which the search began, which is part of its gain on relaxing. At a charge of +1 the state that counts is that search's, with one unpaired electron, and lies 0.05 eV below the state with one unpaired electron from which the search began, which is part of its gain on relaxing. At a charge of 0 the state that counts is that search's, with opposed moments and no net spin, and lies 0.42 eV below the state with four unpaired electrons from which the search began, which is part of its gain on relaxing.", "At a charge of +1 the defect was also relaxed from the structure and spin that it has in HSE06, which gave no clearly lower state that it holds tightly. At a charge of 0 the defect was also relaxed from the structure and spin that it has in HSE06, which gave no clearly lower state that it holds tightly. At a charge of −1 the defect was also relaxed from the structure and spin that it has in HSE06, which gave no clearly lower state that it holds tightly.", "With r²SCAN, VASP also relaxed the states that are stable or nearly so in a larger supercell, of 160 atoms whose images lie 13.9 Å apart, and corrected them likewise. That changed their energies by +0.20 eV at +2, +0.10 eV at +1, −0.06 eV at 0, −0.12 eV at −1, −0.23 eV at −2, +0.01 eV at −3, −0.14 eV at −4 and +0.28 eV at −5. DD-RSH-CAM wasn't run in that cell, and its energies at those charges are given the same changes. A still larger cell might move a level by up to as much again, either way. Any other charge takes the change of the nearest one that was repeated.", "As the Fermi level rises through the gap, the defect's charge seems to go from +2 to +1, then 0, then −1, then −4, then −5. (+2/+1) isn't settled, and came out 0.20 eV above the valence-band top and 3.66 eV below the conduction-band bottom. (+1/0) lies 1.51 eV above the valence-band top and 2.35 eV below the conduction-band bottom. (0/−1) lies 2.32 eV above the valence-band top and 1.54 eV below the conduction-band bottom. (−1/−4) lies 2.39 eV above the valence-band top and 1.47 eV below the conduction-band bottom. It takes more than one electron at once (negative U), and there the charge −2 lies 0.61 eV higher and −3 lies 0.22 eV higher. (−4/−5) lies 3.40 eV above the valence-band top and 0.46 eV below the conduction-band bottom.", "Counting from the valence-band top, the study from r²SCAN's energies, in HSE06's gap of 3.1 eV, has (+2/+1) at 1.06 eV; (+1/0) at 1.24 eV; (0/−1) at 1.44 eV; (−1/−4) at 1.66 eV; (−4/−5) at 2.87 eV. That puts (+2/+1) 2.04 eV, (+1/0) 1.87 eV, (0/−1) 1.66 eV, (−1/−4) 1.44 eV and (−4/−5) 0.24 eV below HSE06's conduction-band bottom.", "At a charge of −4, with two unpaired electrons and 90% of the atoms' spin on one Ni, it has 6 O at 1.98 to 2.20 Å, where W had 6 O at 1.72 to 2.17 Å. At a charge of −5, with three unpaired electrons and 57% of the atoms' spin on one Ni, it has 6 O at 1.97 to 2.17 Å, where W had 6 O at 1.72 to 2.17 Å. At a charge of −1, with one unpaired electron and 62% of the atoms' spin on one Ni, it has 6 O at 1.90 to 2.27 Å, where W had 5 O at 1.72 to 1.97 Å, and lies 0.4 Å off the site, and one O atom has moved 1.7 Å off its site, and two O have formed a bond of 1.29 Å. At a charge of 0, it has 5 O at 1.85 to 2.11 Å, where W had 5 O at 1.72 to 1.97 Å (of which 1 O is now 2.78 Å away), and lies 0.5 Å off the site, and one O atom has moved 2.1 Å off its site, and two O have formed a bond of 1.17 Å. At a charge of +1, with one unpaired electron and 94% of the atoms' spin on one Ni and three O, it has 5 O at 1.84 to 2.21 Å, where W had 5 O at 1.72 to 1.97 Å (of which 1 O is now 2.32 Å away), and lies 0.7 Å off the site, and one O atom has moved 1.2 Å off its site, and two O have formed a bond of 1.18 Å.", "The defect's own relaxation in DD-RSH-CAM gained 0.58 eV at +2, 2.74 eV at +1, 1.07 eV at 0, 0.95 eV at −1, 0.31 eV at −2, 0.40 eV at −3, 0.23 eV at −4 and 0.26 eV at −5.", "The following capture's numbers are only for information, and aren't settled, since one of its two states isn't counted as stable. At a charge of −4 the defect can capture a hole from the valence-band top, which frees 2.17 eV. By the forces that set off that motion, the phonons' mean energy is 41 meV, and so the Huang–Rhys factor is 35. That makes the band 0.57 eV wide at half its height in the cold, and 0.70 eV at 300 K. The two states' parabolas cross 0.09 eV up, which is the classical barrier to capture without light. Any error in DD-RSH-CAM's gap passes into these energies. This capture is at the level (−3/−4), 2.17 eV above the valence-band top and 1.69 eV below the conduction-band bottom. That isn't among the levels above, since the state at a charge of −3 misses being stable by 0.22 eV where it comes nearest. In that state, with three unpaired electrons and 91% of the atoms' spin on one Ni and one O, it has 6 O at 1.96 to 2.07 Å, where W had 6 O at 1.72 to 2.17 Å.", "Where Ni has a partly filled d or f shell, its levels are less sure, since its starting structures and spins come from semilocal functionals, and a hybrid too can misplace such a shell. That near the valence-band top, and at so high a charge, (+2/+1) may not lie in the gap at all, given the error of the correction for the cell's size. At a charge of −5 the correction for the cell's size is −0.1 eV. It takes the charge as a point, and hasn't been tested here at so high a charge, so what rests on that state is less sure than usual. The search stops at a charge of −5, though the defect may have room for more electrons. So a level may be missing where the Fermi level is high.", "The search can miss holes that are trapped on separate anions, and the hybrid was given a further start for them only where its notes say so, on one choice of atoms. So a state with several holes may lie lower than any here, by some tenths of an eV or more, which would move or add levels on the valence band's side."]}, "run_times": ["HSE06 single point, with a search for lower states, in our DFT code, 2 runs (64 atoms): 432 to 504 s each on 8 vCPUs (AMD EPYC).", "HSE06 relaxation, with a search for lower states, in our DFT code, 21 runs (64 atoms): 259 to 8,945 s each on 8 vCPUs (AMD EPYC, Intel Xeon).", "HSE06 band edges of the host in our DFT code (16 atoms): 20 s on 16 vCPUs (AMD EPYC).", "HSE06 relaxation of the host's own cell in our DFT code (16 atoms): 77 s on 8 vCPUs (AMD EPYC).", "HSE06 band edges of the host in our DFT code (16 atoms): 58 s on 8 vCPUs (Intel Xeon).", "DD-RSH-CAM single point, with a search for lower states, in our DFT code, 2 runs (64 atoms): 435 to 2,381 s each on 8 vCPUs (AMD EPYC).", "DD-RSH-CAM relaxation, with a search for lower states, in our DFT code, 21 runs (64 atoms): 954 to 15,130 s each on 8 vCPUs (AMD EPYC, Intel Xeon).", "DD-RSH-CAM band edges of the host in our DFT code (16 atoms): 30 s on 16 vCPUs (AMD EPYC).", "DD-RSH-CAM relaxation of the host's own cell in our DFT code (16 atoms): 395 s on 8 vCPUs (Intel Xeon).", "DD-RSH-CAM band edges of the host in our DFT code (16 atoms): 154 s on 8 vCPUs (Intel Xeon).", "HSE06 single point of a reference in our DFT code, 2 runs (1 atoms): 19 to 104 s each on 8 vCPUs (AMD EPYC).", "r²SCAN single point, with a search for lower states, in our DFT code, 7 runs (64 atoms): 38 to 129 s each on 8 vCPUs (AMD EPYC).", "r²SCAN single point of a reference in our DFT code, 2 runs (1 atoms): 4 to 5 s each on 8 vCPUs (AMD EPYC)."]}